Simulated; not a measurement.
{"material": "amorphous As₃₁Se₅₈Te₁₁", "nominal_atomic_percent": {"As": 31.0, "Se": 58.0, "Te": 11.0}, "how_its_cells_were_made": "A learned potential (a NEP) cooled 6 melts of about 100 atoms (starting temperature 1200 K) at 0.7 K/ps, under 0.3 GPa, and another, PET-MAD, annealed them. VASP, in r²SCAN+rVV10 without spin, then relaxed each glass's atoms and volume at 0 K. The melts were cooled under a load, which was chosen to bring six trial glasses near their measured densities. So fast a quench leaves more disorder than a real glass has, and the composition may really crystallise or unmix.", "cell": "Number 6 of 6. One cell's values scatter about the glass's.", "atoms_in_the_cell": {"As": 32, "Se": 59, "Te": 11}, "structure": {"method": "A learned potential's quench, last relaxed in r²SCAN+rVV10 by our DFT code.", "cubic_cell_side_angstrom": 14.487, "positions_angstrom": {"As": [[2.06, 10.8, 11.51], [12.58, 4.62, 6.16], [9.05, 11.42, 10.16], [10.07, 9.04, 7.69], [1.99, 0.68, 1.5], [4.87, 4.54, 8.74], [5.67, 11.21, 3.41], [7.54, 7.03, 3.19], [2.54, 8.37, 2.31], [10.78, 3.51, 2.91], [14.26, 2.69, 3.73], [12.62, 7.38, 13.83], [13.3, 8.34, 6.55], [5.54, 1.63, 7.02], [11.08, 2.59, 13.4], [9.82, 8.36, 11.44], [4.94, 12.44, 11.88], [2.72, 5.05, 2.31], [3.68, 7.72, 10.33], [14.16, 2.44, 11.31], [3.58, 11.2, 0.65], [0.57, 6.62, 11.53], [9.15, 10.35, 14.43], [2.28, 3.83, 13.95], [6.87, 9.06, 6.19], [11.58, 11.02, 2.43], [9.51, 2.73, 5.74], [13.36, 13.96, 9.24], [6.71, 5.37, 6.22], [9.24, 0.38, 8.32], [8.44, 5.48, 0.03], [6.55, 12.66, 7.59]], "Se": [[4.08, 1.88, 1.8], [4.3, 6.83, 1.83], [4.18, 13.27, 14.07], [8.26, 9.12, 4.17], [10.25, 12.59, 8.48], [10.71, 11.59, 4.59], [14.07, 11.71, 9.87], [1.12, 0.68, 3.78], [12.38, 5.18, 3.81], [2.81, 8.92, 4.7], [4.55, 11.44, 6.8], [13.37, 12.69, 2.49], [10.25, 12.25, 0.87], [8.81, 13.16, 11.81], [10.79, 0.77, 6.54], [14.03, 5.44, 13.36], [5.46, 3.85, 11.0], [11.86, 0.63, 0.08], [11.09, 7.52, 6.1], [8.72, 2.17, 13.36], [13.44, 9.07, 4.24], [13.89, 13.54, 6.85], [0.61, 2.44, 0.49], [14.13, 2.72, 6.13], [5.66, 10.01, 1.29], [10.48, 1.31, 10.24], [7.23, 12.87, 2.57], [3.05, 12.67, 10.39], [7.75, 1.76, 4.42], [0.41, 13.38, 13.3], [4.63, 0.28, 5.2], [4.16, 2.29, 13.98], [1.84, 9.16, 9.68], [14.4, 6.18, 6.5], [8.2, 3.12, 7.69], [10.91, 10.07, 12.8], [12.13, 1.54, 3.29], [9.32, 7.15, 1.59], [3.55, 12.32, 2.85], [10.77, 6.43, 12.51], [5.63, 14.46, 8.85], [13.85, 8.64, 12.22], [4.33, 10.13, 12.34], [2.77, 7.09, 12.48], [0.89, 6.61, 2.46], [11.31, 8.14, 9.56], [13.31, 3.94, 9.54], [8.63, 5.59, 4.78], [6.72, 6.84, 13.4], [7.57, 11.77, 13.24], [5.35, 3.84, 4.8], [1.8, 3.58, 11.52], [5.33, 7.36, 5.62], [11.49, 4.2, 0.66], [0.78, 0.78, 9.97], [3.6, 2.63, 8.1], [6.96, 4.26, 1.53], [6.76, 11.11, 9.39], [8.05, 7.75, 7.89]], "Te": [[0.29, 11.6, 0.66], [2.96, 13.4, 6.58], [8.92, 13.54, 4.37], [0.64, 11.37, 7.44], [2.65, 5.93, 8.71], [7.2, 5.72, 11.19], [0.99, 10.66, 4.17], [12.47, 13.57, 12.61], [2.94, 4.7, 4.93], [8.27, 2.04, 1.46], [10.8, 3.79, 9.9]]}}, "density": {"method": "The volume that VASP's r²SCAN+rVV10 gave after the learned potential's quench.", "known_error": "It was about 4% under the measured density in 32 chalcogenide glasses and films.", "g_per_cm3": 4.62}, "thermal_conductivity": {"method": "Calculated by the harmonic theory of Allen and Feldman, in r²SCAN+rVV10 without spin, by our plane-wave PAW DFT code. That relaxed the cell's atoms again at its volume, to 0.003 eV/Å, and found its force constants by perturbation theory, at 300 eV and Γ. They were interpolated to 4×4×4 wavevectors. The long-ranged forces of the Born charges are left out in this cell, where the filled and empty levels at that k-point, which may be a defect's, lie within 0.5 eV, and the levels there are smeared by 0.05 eV. A mode's diffusivity sums its couplings to the others by the heat flux, and we gave that sum's delta function a Gaussian's standard deviation of 0.35 meV, which is four spacings of the lower half of the modes. The modes have Bose–Einstein statistics, and the structure is frozen at every temperature. Anharmonicity, the long free paths of sound waves, any electrons' heat and a film's interfaces are left out.", "known_error": "It usually reads low, and it failed its check on changes. For about 35 chalcogenide glasses and films at room temperature, it gave a median of about 0.75 of the measured value, and 0.6 to 1.15 for eight in ten. Most bulk selenides read about 0.7, as did Ge₂Sb₂Te₅, the best-measured film, while one laboratory's films and two Te-rich glasses mostly read high. It followed the changes among bulk Ge–Ga–Se glasses, but among like tellurides it did worse than assuming none. Other temperatures are unchecked, and many such glasses soften or crystallise below 600 K.", "at_300_k_w_per_m_k": 0.138, "along_x_y_and_z_at_300_k_w_per_m_k": [0.138, 0.137, 0.14], "by_temperature_w_per_m_k": {"100 K": 0.126, "150 K": 0.133, "200 K": 0.136, "250 K": 0.138, "300 K": 0.138, "400 K": 0.139, "500 K": 0.14, "600 K": 0.14}}, "run_times": ["r²SCAN+rVV10 relaxation, perturbation theory and Allen–Feldman sums in our DFT code (102 atoms): 1,518 s on 16 vCPUs (AMD EPYC)."]}